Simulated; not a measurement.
{"formula": "BaCu2GeS4", "space_group": "P3_121", "property": "Seebeck coefficient against doping and temperature", "of": {"carriers": "electrons"}, "method": {"name": "Boltzmann equation at a constant relaxation time, on HSE06's bands with spin–orbit coupling, as our own script fitted them to its levels and r²SCAN's", "program": "The DFT code and BoltzTraP2 26.3.1", "known_error": "In our only tests with gaps over 1 eV in r²SCAN, on three oxides and TiCoSb, whose gaps reach 2.2 eV, it fell short of all 14 measured coefficients, typically by a third. Our checks add no k-points between the lines that a note describes, so a value can occasionally be off by several times what they show, above all where many bands cross near an edge, as in a supercell."}, "notes": ["Each mass is that of one parabolic band with as many electrons and the same conductivity or Seebeck coefficient.", "The values without an axis are for grains of all orientations side by side.", "While one sign of carrier conducts, the coefficient depends on how the relaxation time changes with energy, and not on its length. The second set of values has scattering in proportion to the density of states, which in doped crystals missed measurements by more, nearly always falling short, and sometimes had the wrong sign.", "The highest power factor is sought among the dopings of 10¹⁷ to 10²¹ per cm³ that give the coefficient the carriers' own sign, and leave the Fermi level within 0.5 eV of the gap.", "Doping only moves the Fermi level in the static crystal's bands, which is crude at 10²¹ per cm³. Phonon drag and polarons are left out, and whether the crystal can be so doped or so heated isn't calculated.", "The remaining notes are on the crystal's structure and ground state.", "A measured crystal that otherwise matches it is reported with a distortion to a lower symmetry, which the calculated one lacks.", "r²SCAN puts Cu's and Ag's filled d levels too high, so such a compound's gap is typically 0.6 to 1.1 eV too narrow, and can close."], "values": {"net_doping_per_cm3": [1e+18, 1e+19, 1e+20, 1e+21], "seebeck_coefficient_microvolt_per_K": {"300 K": [-488, -296, -131, -36], "600 K": [-594, -397, -210, -66], "900 K": [-650, -453, -259, -90]}, "seebeck_coefficient_with_scattering_by_density_of_states_microvolt_per_K": {"300 K": [-358, -180, -73, 2], "600 K": [-498, -304, -134, -10], "900 K": [-568, -371, -183, -29]}, "seebeck_coefficient_by_axis_microvolt_per_K": {"a": {"300 K": [-487, -295, -130, -33], "600 K": [-593, -396, -208, -60], "900 K": [-647, -449, -255, -82]}, "c": {"300 K": [-489, -298, -133, -41], "600 K": [-597, -400, -212, -76], "900 K": [-657, -459, -266, -104]}}, "conductivity_over_relaxation_time_1e18_per_ohm_m_s": {"300 K": [0.054, 0.53, 4.6, 28], "600 K": [0.042, 0.42, 3.9, 26], "900 K": [0.034, 0.34, 3.2, 22]}, "conductivity_over_relaxation_time_by_axis_1e18_per_ohm_m_s": {"a": {"300 K": [0.054, 0.53, 4.6, 28], "600 K": [0.042, 0.42, 3.9, 25], "900 K": [0.033, 0.33, 3.2, 21]}, "c": {"300 K": [0.054, 0.53, 4.7, 28], "600 K": [0.043, 0.43, 4.0, 27], "900 K": [0.035, 0.35, 3.3, 24]}}, "fermi_level_above_the_conduction_band_bottom_eV": {"300 K": [-0.07, -0.01, 0.08, 0.27], "600 K": [-0.22, -0.1, 0.04, 0.25], "900 K": [-0.39, -0.21, -0.02, 0.23]}, "conductivity_mass_in_electron_masses": {"300 K": [0.52, 0.54, 0.61, 1.0], "600 K": [0.66, 0.67, 0.72, 1.1], "900 K": [0.83, 0.84, 0.88, 1.3]}, "seebeck_mass_in_electron_masses": {"300 K": [0.95, 0.99, 1.1, 1.2], "600 K": [1.1, 1.1, 1.1, 1.1], "900 K": [1.1, 1.1, 1.1, 1.1]}, "highest_power_factor_over_relaxation_time_1e10_W_per_m_K2_s": {"300 K": 8.0, "600 K": 19, "900 K": 26}, "doping_at_that_power_factor_per_cm3": {"300 K": 9e+19, "600 K": 2e+20, "900 K": 3e+20}, "seebeck_coefficient_at_that_power_factor_microvolt_per_K": {"300 K": -136, "600 K": -154, "900 K": -172}, "gap_of_these_bands_eV": 2.38}, "structure": {"cell": {"a": 6.229, "c": 15.446}, "sites": [["Ba", "3a", 0.4318, 0, "1/3"], ["Cu", "6c", 0.0684, 0.4218, 0.4221], ["Ge", "3b", 0.2886, 0, "5/6"], ["S", "6c", 0.0461, 0.5306, 0.0528], ["S", "6c", 0.0944, 0.7632, 0.498]], "relaxed_in": "r²SCAN", "starting_structure": "a measured one from the Crystallography Open Database"}, "ground_state": {"method": "r²SCAN", "program": "dft", "energy_above_hull_meV_per_atom": 0, "magnetic_order": "none"}, "notes_on_the_results": {"notes": ["The bands are r²SCAN's, corrected by a fit to HSE06's own levels at 33 k-points. Near the edges the fit misses a point that is left out of it by about 6 meV, on average.", "The bands have a gap of 2.38 eV, against a gap of 1.43 eV in r²SCAN with spin–orbit coupling.", "The sums count the calculated bands' states within 1.2 eV of the band edges, with BoltzTraP2's limit on the Fermi function's argument (fd._FD_XMAX) set to 60. For the second set, our script finds the mean squared velocity at each energy in bins of 0.005 meV, on up to eight randomly shifted k-meshes.", "BoltzTraP2 interpolated the bands from 312 k-points that symmetry leaves distinct, and misses further points near the edges by about 1 meV. The crystal's lattice planes lie up to 15.4 Å apart, so each k-point near a band edge was put on a line of 16 across the zone, at right angles to those planes. As a check, the sums were repeated with lines of half as many, and with a Fourier series that is smoother from one line to the next, each time with other random shifts. That changes the given tables of Seebeck coefficients and conductivities by 4% or less, with a coefficient's size taken as at least 86 μV/K and at most 500.", "The remaining notes are on the crystal's structure and ground state.", "The crystal's relaxation began in space group P3_1 with 24 atoms in the primitive cell, and ended within 0.03 Å of the higher symmetry of space group P3_121."]}, "run_times": {"this_property": ["r²SCAN+SOC single point with band energies, 6 runs (24 atoms, 36 k-points): from 16 s (bands at 3 k-points) to 91 s (bands at 21 k-points) on 16 vCPUs, summing to 4.2 min.", "Gaussian-process model of a hybrid's correction to the bands, 3 runs: 2 s each on 4 vCPUs (AMD EPYC), summing to 6 s.", "HSE06+SOC single point with band energies, 5 runs (24 atoms, 9 k-points, bands at 6 k-points, light settings): 7.8 to 8.7 min each on 32 vCPUs (Intel Xeon), summing to 41 min.", "r²SCAN+SOC single point with band energies, 4 runs (24 atoms, 36 k-points): from 2.1 min to 13 min (both of those: bands at 59 k-points) on 16 vCPUs (Intel Xeon), summing to 26 min.", "BoltzTraP2, band interpolation and Boltzmann transport, 3 runs (24 atoms, 36 bands): from 38 s (160 irreducible k-points) to 52 s (312 irreducible k-points) on 4 vCPUs (AMD EPYC), summing to 2.2 min.", "Together these used 30 vCPU-hours."]}}